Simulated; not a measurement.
{"formula": "PtCu2Zn", "space_group": "I-4m2", "property": "Bader charges", "method": {"name": "r²SCAN, with Bader's analysis of the density", "program": "our DFT code", "known_error": "In our tests on over 100 crystals, our DFT code's and VASP's mean charges of an element differed by 0.01 e in the median, and by about 0.3 e at most, in perchlorates, where our DFT code's match a calculation with all the electrons."}, "notes": ["A Bader charge is not an oxidation state: in a salt it's usually smaller, and in an alloy it also counts how the atoms share the space.", "Our own script averages the atoms' charges, and gives any maximum of the density on a bond between two like atoms of a non-metal or metalloid to those atoms.", "Electrons between the atoms, as in an electride, count as an atom's unless the density has a maximum there.", "The values leave out spin–orbit coupling."], "caution": "The crystal's structure or ground state is in some doubt; see the notes after the results.", "values": {"mean_charges_e": {"Pt": -0.86, "Cu": 0.18, "Zn": 0.5}, "mean_basin_volumes_Å3": {"Pt": 18.6, "Cu": 11.2, "Zn": 10.8}}, "structure": {"cell": {"a": 3.765, "c": 7.296}, "sites": [["Pt", "2a", 0, 0, 0], ["Cu", "2b", 0, 0, 0.5], ["Cu", "2c", 0, 0.5, 0.25], ["Zn", "2d", 0, 0.5, 0.75]], "relaxed_in": "r²SCAN", "starting_structure": "a calculated one from the Alexandria database"}, "ground_state": {"method": "r²SCAN", "program": "our DFT code", "energy_above_hull_meV_per_atom": 25, "magnetic_order": "none"}, "notes_on_the_results": {"notes": ["The remaining notes are on the crystal's structure and ground state.", "The crystal lies 25 meV per atom above another structure of this formula, one built by analogy in space group P4/mmm."]}, "run_times": {"this_property": ["Our DFT code, r²SCAN single point with Bader charges (4 atoms, 3,888 k-points): 30 s on 4 vCPUs (AMD EPYC)."]}}